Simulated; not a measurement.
{"formula": "RuAuZn", "space_group": "P4/nmm", "property": "electric field gradients and quadrupole couplings", "method": {"name": "r²SCAN", "program": "dft", "known_error": "These runs use's own PAW data, which differ from the ground state's."}, "notes": ["The gradients are for atoms at rest. Vzz is the tensor's principal value of largest size. A coupling is the size of eQVzz/h, for the isotope's tabulated quadrupole moment Q (Stone, IAEA, INDC(NDS)-0833, 2021).", "Spin–orbit coupling is left out, which can move the gradients at and beside Au. In our tests it moved some heavy elements' by next to nothing, and Bi's in Bi₂Se₃ by over half."], "caution": "Some of these results are doubtful; see the notes after them.", "values": {"sites": {"Ru": {"Vzz_1e21_V_per_m2": -0.55, "asymmetry": 0.0, "isotope": "101Ru", "quadrupole_coupling_size_MHz": 6.08, "highest_NQR_line_MHz": 1.82}, "Au": {"Vzz_1e21_V_per_m2": 8.72, "asymmetry": 0.0, "Vzz_axis": "along c", "isotope": "197Au", "quadrupole_coupling_size_MHz": 115, "highest_NQR_line_MHz": 57.6}, "Zn": {"Vzz_1e21_V_per_m2": -0.73, "asymmetry": 0.0, "isotope": "67Zn", "quadrupole_coupling_size_MHz": 2.16, "highest_NQR_line_MHz": 0.647}}}, "structure": {"origin_choice": 2, "cell": {"a": 2.8, "c": 11.422}, "sites": [["Ru", "2c", 0.25, 0.25, 0.071], ["Au", "2c", 0.25, 0.25, 0.3996], ["Zn", "2c", 0.25, 0.25, 0.7703]], "relaxed_in": "r²SCAN", "starting_structure": "a calculated one from the Alexandria database"}, "ground_state": {"method": "r²SCAN", "program": "dft", "energy_above_hull_meV_per_atom": 43, "magnetic_order": "none"}, "notes_on_the_results": {"notes": ["By Löwdin's projections in the DFT code, Au's d orbitals hold 9.78 electrons, and dxy + dx²−y² − (dxz + dyz)/2 − dz² is −0.02, with z along the axis of Vzz. These counts move charge from anions to cations, so they compare only between sites with like neighbours, and to about 0.03 electron. A positive imbalance makes Vzz more positive, but uneven p orbitals, which aren't counted, often outweigh it.", "The gradient at Au is less sure than the known error says. Those of linear gold(I) were 11 to 38% too small, and those of square-planar gold(III) up to 1.9 mm/s off, most of all where the measured one is near zero.", "At Ru and Zn, a coarser mesh of k-points may change the gradient by up to a quarter, or by 0.04 × 10²¹ V/m² where it is small."]}, "run_times": {"this_property": ["r²SCAN single point with electric field gradients (6 atoms, 4,410 k-points): 65 s on 4 vCPUs (Intel Xeon).", "r²SCAN single point with electric field gradients on a coarser k-mesh as a check (6 atoms, 2,048 k-points): 23 s on 4 vCPUs (Intel Xeon).", "r²SCAN single point (6 atoms, 972 k-points): 13 s on 4 vCPUs (AMD EPYC).", "Together these used 6.7 vCPU-minutes."]}}